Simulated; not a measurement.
{"formula": "SrSeO3", "space_group": "P2_1/m", "property": "doping limits", "method": {"name": "r²SCAN supercells of the charged native defects, at one k-point, corrected for their size, and set against HSE06's band edges", "program": "VASP 6.6.1, with our DFT code for the band edges and the permittivity, and pydefect 0.10.1 for the correction", "known_error": "Where two crystals' limits differed by 0.75 eV or more, the one with the lower value had reached the higher measured carrier density in 26 of 26 p-type pairs, mostly against three oxides, and 36 of 47 n-type ones, and in wide gaps the limits can be too hopeful by 0.7 eV or more."}, "notes": ["The limits are from vacancies of Sr, Se and O; the vacancy of a whole SeO₃ ion; interstitial Sr, Se and O; the antisites O on Sr, O on Se, Sr on O, Se on O, Se on Sr and Sr on Se. Net charges are in brackets, with any spin. With its electrons paired, each is taken at its usual charges, or, if it has none, at growing charges of both signs, up to one that is too great for it, and beyond 4 only as far as its ions' full charges lead. Unpaired electrons are tried where one of those states has a level for them. A listed state needn't be the defect's stable one anywhere in the gap, and at a high charge may include carriers that the host traps beside it. No molecular ion was calculated as an interstitial. The supercell has 60 atoms, and its images lie 10.5 Å apart. There, at one mean-value k-point, away from Γ, VASP relaxed 103 defect structures with PBEsol, and then, with r²SCAN, each defect's best at each charge that it held. A relaxation stops, often at its first step in the second functional, once it is predicted to gain under 4 meV more in the first or 8 meV in the second, and that gain is counted. One that runs out of steps may have up to 50 meV left. The size correction (after Kumagai and Oba) uses a static permittivity of 7.7 to 18.5 by axis.", "A limit is the Fermi level at which the first of these native defects costs nothing, and says nothing of whether a dopant dissolves or is shallow.", "The remaining notes are on the crystal's structure and ground state.", "The gap in r²SCAN is typically 20 to 30% too narrow, by our tests."], "values": {"host_band_gap_eV": 5.15, "p_type_limit_above_valence_band_eV": 0.81, "n_type_limit_below_conduction_band_eV": null, "growth_for_these_limits": "the best for each doping"}, "structure": {"cell": {"a": 4.469, "b": 5.476, "c": 6.55, "beta": 107.23}, "sites": [["Sr", "2e", 0.1563, 0.25, 0.2997], ["Se", "2e", 0.4326, 0.25, 0.8422], ["O", "2e", 0.8275, 0.25, 0.8899], ["O", "4f", 0.3222, 0.0103, 0.6708]], "relaxed_in": "r²SCAN", "starting_structure": "a measured one from the Crystallography Open Database"}, "ground_state": {"method": "r²SCAN", "program": "our DFT code", "energy_above_hull_meV_per_atom": 0, "magnetic_order": "none"}, "notes_on_the_results": {"notes": ["Aligned by the mean electrostatic potential, HSE06's valence-band top lies 0.60 eV below r²SCAN's, and its conduction-band bottom 0.34 eV above r²SCAN's, whose gap is 4.21 eV with the supercell's settings. The chemical potentials are bounded by the crystal's competing phases, calculated in our DFT code with r²SCAN at 0 K, and by O₂ at 1000 K and 1 bar, with free energies from CODATA and the NIST-JANAF tables. Any lower form of its own formula is ignored.", "p-type limit: 0.81 eV, counted from the valence-band top into the gap. With the Fermi level there, the SeO₃ vacancy (2+) and the O vacancy (2+) cost nothing. This is in the growth that favours p-type doping most, with chemical potentials, counted from the elements at 0 K, of −6.01 eV for Sr, −0.95 eV for Se and −1.10 eV for O, in equilibrium with O₂ gas at 1000 K and 1 bar.", "In that growth, with the Fermi level at the valence-band top, the formation energies, in the order in which the donors would pin it, are −1.62 eV for the SeO₃ vacancy (2+), −1.62 eV for the O vacancy (2+), −0.87 eV for the SeO₃ vacancy (3+, spin 1/2), −0.25 eV for Sr on O (4+), 0.68 eV for Se on O (4+), 0.69 eV for Se on Sr (3+, spin 1/2), 0.54 eV for interstitial Sr (2+), 0.64 eV for Se on Sr (2+), 1.11 eV for Se on O (3+, spin 1/2), 1.27 eV for Sr on O (3+, spin 1/2), 1.72 eV for Se on Sr (4+, spin 1), 1.77 eV for interstitial Se (4+), 2.88 eV for Se on Sr (5+, spin 1/2), 1.89 eV for interstitial Se (3+, spin 1/2), 0.69 eV for the O vacancy (+, spin 1/2), 1.75 eV for Se on O (2+), 2.22 eV for Sr on O (2+), 2.45 eV for O on Se (2+), 7.65 eV for O on Sr (5+, spin 3/2), 6.24 eV for O on Sr (4+), 6.01 eV for O on Sr (3+, spin 1/2), 2.38 eV for Se on O (+, spin 1/2), 2.43 eV for O on Se (+, spin 1/2), 2.54 eV for Se on Sr (+, spin 1/2), 6.79 eV for O on Sr (2+, spin 1), 4.22 eV for interstitial Sr (+, spin 1/2), 5.56 eV for Sr on O (+, spin 1/2) and 6.49 eV for O on Sr (+, spin 1/2). Where a defect costs more at a greater charge, by these energies it never takes that charge with the Fermi level in the gap. For interstitial Se (6+), a lower form of interstitial Se (4+), a lower form of O on Sr (4+) and Se on O (6+) there is only a rough estimate from PBEsol, by which each would pin the Fermi level later. Around the SeO₃ vacancy (2+), its 3 nearest Sr (at first 3.00 to 3.29 Å away) move about 0.25 Å outwards, counted from where the ion's middle was.", "n-type limit: not settled, since the whole cell rearranged around one form of O on Sr (4−), which might pin first. The structures that did settle put it at 0.89 eV or more, counted from the conduction-band bottom into the gap. With the Fermi level at that value, the Sr vacancy (2−) costs nothing. This is with chemical potentials, counted from the elements at 0 K, of −4.11 eV for Sr, −0.64 eV for Se and −1.84 eV for O, in equilibrium with solid SrSe from the Materials Project and solid SrO from the Materials Project.", "In that growth, with the Fermi level at the conduction-band bottom, the formation energies, in the order in which the acceptors would pin it, are −1.78 eV for the Sr vacancy (2−), −3.22 eV for the Se vacancy (4−), −1.51 eV for interstitial O (2−), −1.86 eV for the Se vacancy (3−, spin 1/2), −1.24 eV for Sr on Se (2−), −2.02 eV for O on Se (4−), −0.06 eV for Se on O (4−), 0.07 eV for O on Se (3−, spin 1/2), 0.58 eV for O on Sr (4−), 0.44 eV for Se on O (3−, spin 1/2), 0.44 eV for Se on O (2−), 1.40 eV for O on Sr (3−, spin 1/2), 0.51 eV for interstitial O (−, spin 1/2), 1.15 eV for O on Se (2−), 1.88 eV for O on Sr (2−), 1.36 eV for Sr on Se (−, spin 1/2), 2.86 eV for Sr on O (2−), 1.57 eV for Se on O (−, spin 1/2), 2.17 eV for the Sr vacancy (−, spin 1/2), 3.39 eV for O on Se (−, spin 1/2), 4.64 eV for Sr on O (−, spin 1/2) and 5.03 eV for O on Sr (−, spin 1/2). For O on Se (6−) and Sr on O (4−) there is only a rough estimate from PBEsol, by which each would pin the Fermi level later. Around the Sr vacancy (2−), its 9 nearest O (at first 2.62 to 3.02 Å away) move by 0.1 to 0.4 Å outwards.", "HSE06 often falls short in a gap this wide. DD-RSH-CAM, a hybrid whose exact exchange follows the crystal's screening in r²SCAN, puts the band edges 6.8 eV apart, by our DFT code and without spin–orbit coupling. In oxides that is often 0.5 eV or more too wide. With its edges in place of HSE06's, the same defects would give a p-type limit of 1.87 eV. In our tests on four oxides and nitrides, published n-type limits lay within about 0.2 eV of DD-RSH-CAM's, and three p-type ones between the two hybrids'.", "O on Se (4+) and O on Se (3+) are left out, since each doesn't hold that charge here, and takes electrons from the valence band or from distant atoms. Whether a defect holds a charge was tested only in PBEsol or r²SCAN, so a state that is left out might be held with the Fermi level between r²SCAN's band edge and HSE06's. A hole or an electron in a wide orbital that is made of a band's own states is taken to move with that band's edge from r²SCAN to HSE06. The formation energies above include that change, which is 0.60 eV for the SeO₃ vacancy (3+, spin 1/2), 1.19 eV for O on Sr (2+, spin 1), 0.60 eV for O on Sr (+, spin 1/2), 1.19 eV for O on Sr (5+, spin 3/2), 0.60 eV for Se on Sr (4+, spin 1) and 1.19 eV for Se on Sr (5+, spin 1/2)."]}, "run_times": {"this_property": ["Our DFT code, r²SCAN single point (10 atoms, 60 k-points): 7 s on 4 vCPUs (AMD EPYC).", "Our DFT code, HSE06 single point with band energies (10 atoms, 36 k-points, bands at 2 k-points): 23 s on 16 vCPUs (AMD EPYC).", "Our DFT code, r²SCAN single point with band energies (10 atoms, 144 k-points, bands at 4 k-points): 6 s on 4 vCPUs (AMD EPYC).", "Our DFT code, r²SCAN DFPT Γ-point phonons, permittivity and Born charges with their ground state (10 atoms, 60 k-points, further k-points of its own for the field's response): 18 s on 16 vCPUs (AMD EPYC).", "pydefect, finite-size charge corrections, 157 runs: 1 to 4 s each on 4 vCPUs, summing to 5.6 min.", "Our DFT code, r²SCAN DFPT permittivity and Born charges with their ground state (10 atoms, 60 k-points, further k-points of its own for the field's response): 10 s on 16 vCPUs (AMD EPYC).", "Our DFT code, RPA@r²SCAN dielectric matrix at one q-point with its ground state (10 atoms, 4 k-points, 639 empty bands, 150 eV screening cutoff): 9 s on 16 vCPUs (AMD EPYC).", "Our DFT code, DD-RSH-CAM single point (10 atoms, 36 k-points): 29 s on 16 vCPUs (AMD EPYC).", "Our DFT code, DD-RSH-CAM's screened stand-in single point with band energies (10 atoms, 36 k-points, bands at 2 k-points): 39 s on 16 vCPUs (AMD EPYC).", "Its runs, timed or not, include those on the perfect crystal, and any on an element, but not those behind its hull of competing phases."]}}